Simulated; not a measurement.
{"formula": "La4MgFe", "space_group": "F-43m", "property": "altermagnetism and spin splitting", "method": {"name": "r²SCAN", "program": "The DFT code and BoltzTraP2 26.3.1", "known_error": "Its classing of a given order agreed with a second analysis for all 137 antiferromagnets in our tests, and r²SCAN overstated the largest splitting by 40% in the one metal that we set against photoemission (Yang et al., arXiv:2405.12575)."}, "notes": ["A mean splitting is over a k-mesh with points where symmetry allows no splitting, which in our tests made it typically 5% too low, and can hide most of a small one.", "The search can miss an order that alternates from cell to cell, which would be no altermagnet. In our tests on 166 altermagnets that such a search had put below all other sorts of order, a missed one cut that lead by over 25% in a quarter of them, and lay below the altermagnet in two.", "The remaining notes are on the crystal's structure and ground state.", "r²SCAN puts the magnetic metals Cr, Fe and Co too low in energy beside many of their compounds, so one that has been made can seem unstable, most of all where that element is among its competing phases.", "r²SCAN can give a metal moments that are too large, or that the real one lacks, and can choose the wrong order."], "caution": "The crystal's structure or ground state is in some doubt; see the notes after the results.", "structure": {"cell": {"a": 14.37}, "sites": [["La", "16e", 0.0955, 0.0955, 0.0955], ["La", "24f", 0.3087, 0, 0], ["La", "24g", 0.5613, 0.25, 0.25], ["Mg", "16e", 0.3272, 0.3272, 0.3272], ["Fe", "16e", 0.8857, 0.8857, 0.8857]], "relaxed_in": "r²SCAN", "starting_structure": "a guess, made by putting other elements into another crystal's structure, and relaxing or resizing it with learned potentials"}, "values": {"is_altermagnet": true, "largest_spin_moment_within_a_sphere_μB": 2.37, "wave_type": "d", "mean_splitting_in_the_top_1_eV_of_filled_states_eV": 0.023, "mean_splitting_in_the_bottom_1_eV_of_empty_states_eV": 0.024, "largest_splitting_in_those_filled_states_eV": 0.197, "largest_spin_polarisation_of_a_current_percent": null, "is_clearly_below_other_sorts_of_order": false, "best_other_order_less_best_altermagnet_meV_per_magnetic_atom": 2.8}, "ground_state": {"method": "r²SCAN", "program": "dft", "energy_above_hull_meV_per_atom": 89, "magnetic_order": "antiferromagnetic"}, "notes_on_the_results": {"notes": ["In the calculated order, spins are opposed in 2/3 of the Fe–Fe pairs at 4.65 Å and in 2/3 at 5.52 Å. The real crystal's pattern can be another.", "It is an altermagnet, of d-wave type. No translation or inversion takes one spin's atoms to the other's, but a fourfold rotoinversion does. So the two spins' bands are split, with a sign that changes across two surfaces through Γ. Of the orders that were searched, the best that isn't an altermagnet lies within 4 meV per Fe of it, which is too close to rank. That compares the best order of each sort on the structure and k-points of the search's rougher runs, and so leaves out what each gains by relaxing. Some planes of its magnetic atoms lie 4.5 Å apart, and with the spins reversed in every other period across those it would be no altermagnet. With no atom moved, that order lies 6 meV per Fe higher. The energy that is given for the best other order counts that one too.", "The splittings leave out spin–orbit coupling, and are between each band and the same band of the other spin at its k-point. The largest splitting found in the top 1 eV of the filled states is 0.20 eV, between −0.48 and −0.29 eV from the Fermi level, at L. Bands are paired in order of energy, which understates a splitting where they cross. By BoltzTraP2, at 300 K and with one relaxation time for both spins, a current is polarised by 1% at most, which is less than the k-mesh resolves.", "The remaining notes are on the crystal's structure and ground state.", "In its magnetic order, a distortion strains the crystal by up to 0.2% and shifts atoms by up to 0.03 Å, which is averaged out in the structure that is given."]}, "run_times": {"this_property": ["BoltzTraP2, band interpolation and Boltzmann transport for one spin (24 atoms, 21 bands, 64 irreducible k-points): 2 s on 16 vCPUs (AMD EPYC).", "r²SCAN single point, 2 runs (spin-polarised): 97 s (24 atoms, 4×4×4 k-mesh) and 18 min (48 atoms, 32 k-points) on 16 vCPUs.", "Together these used 5.2 vCPU-hours."]}}